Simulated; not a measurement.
{"formula": "Mn2IrTe6", "space_group": "P-31m", "property": "Mössbauer parameters", "of": {"nucleus": "193Ir"}, "method": {"name": "r²SCAN+rVV10", "program": "dft", "known_error": "These runs use the DFT code's usual PAW data, as the ground state did."}, "notes": ["The hyperfine field rests on the calculated magnetic order, leaves out its orbital and dipolar parts, which can be as large, and isn't given as a value. It has hardly been tested at this nucleus, and may be several times off.", "Spin–orbit coupling is left out, which can move the gradients at and beside Ir and Te. In our tests it moved some heavy elements' by next to nothing, and Bi's in Bi₂Se₃ by over half.", "The gradients are those of the magnetic state, whose order, uneven filling of the orbitals or slight distortion can give a site a gradient or an asymmetry that the structure's symmetry forbids.", "The remaining notes are on the crystal's structure and ground state.", "r²SCAN+rVV10 can give a metal moments that are too large, or that the real one lacks, and can choose the wrong order."], "structure": {"cell": {"a": 6.862, "c": 5.694}, "sites": [["Mn", "2c", "1/3", "2/3", 0], ["Ir", "1a", 0, 0, 0], ["Te", "6k", 0.3282, 0, 0.2504]], "relaxed_in": "r²SCAN+rVV10", "starting_structure": "a calculated one from the Alexandria database"}, "values": {"sites": {"Ir": {"isomer_shift_mm_per_s": -0.95, "quadrupole_splitting_mm_per_s": 0.57, "Vzz_1e21_V_per_m2": 3.69, "asymmetry": 0, "Vzz_axis": "along c", "contact_hyperfine_field_T": null}}}, "ground_state": {"method": "r²SCAN+rVV10", "program": "dft", "energy_above_hull_meV_per_atom": 34, "magnetic_order": "antiferromagnetic"}, "notes_on_the_results": {"notes": ["The parameters are for atoms at rest. Velocities are for the γ ray of 73 keV. The splitting has the sign of eQVzz, for the ground level's tabulated quadrupole moment Q of +751 mb (Stone, IAEA, INDC(NDS)-0833, 2021).", "At Ir the calculation gives a contact hyperfine field of size 65.9 T.", "By Löwdin's projections in the DFT code, Ir's d orbitals hold 8.12 electrons, and dxy + dx²−y² − (dxz + dyz)/2 − dz² is +0.02, with z along the axis of Vzz. These counts move charge from anions to cations, so they compare only between sites with like neighbours, and to about 0.03 electron. A positive imbalance makes Vzz more positive, but uneven p orbitals, which aren't counted, often outweigh it.", "The isomer shift is against Ir metal, from the density at the nucleus by a straight line that is fitted to the measured shifts of 7 sites. So few sites make the known error itself unsure, and five of them are complex ions, which we calculated in salts of our own choice."]}, "run_times": {"this_property": ["r²SCAN+rVV10 single point with electric field gradients (18 atoms, 600 k-points, spin-polarised): 2.6 min on 16 vCPUs (Intel Xeon).", "r²SCAN+rVV10 single point with electric field gradients on a coarser k-mesh as a check (18 atoms, 245 k-points, spin-polarised): 54 s on 16 vCPUs (Intel Xeon).", "r²SCAN+rVV10 single point (18 atoms, 320 k-points, spin-polarised): 63 s on 16 vCPUs (AMD EPYC).", "Together these used 72 vCPU-minutes."]}}